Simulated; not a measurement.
{"formula": "TiTe2", "space_group": "R-3m", "property": "orbital make-up of the electronic states", "method": {"name": "r²SCAN+rVV10, with Löwdin's projections of the states", "program": "our DFT code", "known_error": "In our tests on 61 crystals, our DFT code and VASP agreed within 0.05 eV on a centre and 1 point on a share nine times in ten, but another choice of orbitals often changes a share by 10 to 60% of itself, and typically moves a centre by 0.1 eV, or by 0.3 for an early metal's d and 0.7 for a metal's p."}, "notes": ["Our DFT code projects the states on free atoms' orbitals, made orthogonal by Löwdin's method, and our own script averages over energy, so counts and shares are approximate.", "A shell's centre is the mean energy of the middle 80% of its filled states, over all its element's atoms, and its marks are the means around their 10% and 90% points. Its count includes its share of the bonds, so a formally empty shell has one too.", "Energies are from the Fermi level, and states are counted down to −17 eV. A shell may have gaps between its marks, so its centre is a mean and needn't be a level. Weight in a distant band can pull a mark far out, and the centre too.", "Densities of states are of both spins, and are converged to about 5%, except beside narrow peaks and in dips. Those at the Fermi level are averaged over about 0.1 eV, so beside a steep edge they take in its tail.", "The rest of the states lies in shells that aren't named, such as most elements' outer s, or in no orbital, as between the atoms. Most metals' empty p shells aren't projected on, so their neighbours' counts and shares take in part of that weight.", "These states are calculated without spin–orbit coupling, which would split Te 5p."], "caution": "The crystal's structure or ground state is in some doubt; see the notes after the results.", "values": {"filled_shells": {"Ti 3d": {"electrons_per_atom": 2.8, "centre_eV": -2.36, "lower_mark_eV": -5.8, "upper_mark_eV": -0.8}, "Te 5s": {"electrons_per_atom": 1.8, "centre_eV": -11.16, "lower_mark_eV": -12.0, "upper_mark_eV": -8.5}, "Te 5p": {"electrons_per_atom": 4.4, "centre_eV": -2.76, "lower_mark_eV": -4.5, "upper_mark_eV": -1.1}}, "states_at_the_fermi_level_per_eV_per_atom": 0.41, "mean_states_per_eV_per_atom_in_ranges_from_the_fermi_level": {"−1.5 to 0 eV": 0.47, "−0.3 to 0 eV": 0.26, "0 to 0.3 eV": 0.57, "0 to 1.5 eV": 1.13}, "shares_at_the_fermi_level_percent": {"Ti 3d": 76, "Te 5p": 20, "Te 5s": 1, "the rest": 4}, "states_at_the_fermi_level_per_eV_per_atom_of_its_element": {"Ti 3d": 0.92, "Te 5s": 0.006, "Te 5p": 0.12}}, "structure": {"cell": {"a": 3.766, "c": 20.709}, "sites": [["Ti", "3a", 0, 0, 0], ["Te", "6c", 0, 0, 0.2507]], "relaxed_in": "r²SCAN+rVV10", "starting_structure": "a calculated one from the Alexandria database"}, "ground_state": {"method": "r²SCAN+rVV10", "program": "our DFT code", "energy_above_hull_meV_per_atom": 12, "magnetic_order": "none"}, "notes_on_the_results": {"notes": ["Within 1.5 eV of the Fermi level the density of states, per eV and atom and averaged over about 0.1 eV, is highest (2.72) at +1.25 eV. Within 1.5 eV of the Fermi level it is lowest (0.22) at −0.25 eV.", "The remaining notes are on the crystal's structure and ground state.", "The crystal's relaxation began in space group C2/m with 3 atoms in the primitive cell, and ended within 0.03 Å of the higher symmetry of space group R-3m.", "The crystal lies 12 meV per atom above another structure of this formula, in space group P-3m1."]}, "run_times": {"this_property": ["Our DFT code, r²SCAN+rVV10 single point with density of states (3 atoms, 605 k-points, 4,000-point k-mesh for the density of states): 15 s on 16 vCPUs (AMD EPYC)."]}}